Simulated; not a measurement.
{"formula": "CrOSe", "space_group": "C2/m", "property": "magnetocrystalline anisotropy and orbital moments", "method": {"name": "r²SCAN with spin–orbit coupling, in the projected form, by second variation", "program": "dft", "known_error": "On insulators with first-row d³ or high-spin d⁵ ions in our tests, it missed the measured anisotropy by up to 0.35 meV per magnetic atom. On eight of those in the DFT code, second variation missed by up to 0.13 meV, which was half of that crystal's measured value, and gave the wrong sign for one with a tiny anisotropy. r²SCAN has no unique form for spins that can tilt. On 60 random magnets with small cells, in the DFT code but with older PAW data and coarser k-meshes, the spin–orbit part in its multicollinear form, which we trust less, differed from the projected form's by a median of 21%, and had the other sign for 6. In the projected form, second variation came within 10% of self-consistent runs for 56 of the 58 of those that had both."}, "notes": ["The anisotropy is for 0 K, and includes the dipolar energy. We haven't tested the orbital moments against measurements.", "The remaining notes are on the crystal's structure and ground state.", "r²SCAN can choose the wrong magnetic order, or give one to a crystal that really has none."], "caution": "Some of these results are doubtful; see the notes after them.", "structure": {"cell": {"a": 14.544, "b": 3.382, "c": 3.894, "beta": 102.95}, "sites": [["Cr", "4i", 0.1925, 0, 0.1993], ["O", "4i", 0.2216, 0, 0.7265], ["Se", "4i", 0.431, 0, 0.7735]], "relaxed_in": "r²SCAN", "starting_structure": "a calculated one from the Alexandria database"}, "values": {"anisotropy_constant_MJ_per_m3": 0.15, "anisotropy_energy_meV_per_magnetic_atom": 0.044, "easy_axis": "[−0.18 0 1]", "hard_axis": "[0.35 0 1]", "direction_is_clear_of_the_known_error": false, "orbital_moments_μB": {"spins along [−0.18 0 1]": {"Cr": -0.022, "Se": 0.003}, "spins along b": {"Cr": -0.022, "Se": 0.004}}}, "ground_state": {"method": "r²SCAN", "program": "dft", "energy_above_hull_meV_per_atom": 190, "magnetic_order": "antiferromagnetic"}, "notes_on_the_results": {"notes": ["In the calculated order, spins are opposed in all of the Cr–Cr pairs at 3.04 Å and in all at 3.06 Å. The real crystal's pattern can be another.", "Spin–orbit coupling is added to the collinear state by second variation. In r²SCAN the spin moments within atomic spheres are Cr ±2.45, Se ±0.10 μB. Without spin–orbit coupling, and on a rough k-mesh, the gap is about 1.3 eV.", "The easiest direction comes out as [−0.18 0 1]. Spins along b cost 0.044 meV per magnetic atom more, and along [0.35 0 1], the hardest, 0.144. The barrier between the first two is K = 0.150 MJ/m³. K is less than semilocal functionals usually miss by in an insulator, so which direction is easier isn't settled.", "In meV per magnetic atom, the energy along b less that along [−0.18 0 1] is made of +0.066 from spin–orbit coupling in second variation and −0.022 from the dipolar fields between the atoms (without a sample's shape). Half the change in each element's spin–orbit energy is Cr −0.002, O +0.003, Se +0.062. That splits what two elements cause together equally between them, and would add up to the first part if second order were exact.", "Orbital moments are means over a site's atoms, projected on orthogonalised (Löwdin) atomic orbitals, in second variation, and positive where parallel to the atom's spin.", "The dipolar part is summed over the spin density of the run without spin–orbit coupling. It leaves out each atom's field on itself, taking an atom to be all the points that lie nearest to it. With touching spheres as the atoms, it would be −0.026 meV per magnetic atom, in place of −0.022.", "In its projected form, r²SCAN sees the spin density only along the direction that is being tested, so a tilt of the spins away from that direction has no exchange field.", "The finest k-mesh has 960 points, with a smearing of 0.05 eV. The directions are compared by their free energies at that smearing. The PAW data and the cutoff, of 594 eV, are the defaults of the DFT code.", "The remaining notes are on the crystal's structure and ground state.", "Without a U, the gap in r²SCAN of a compound with moments on an open d shell can be several times too narrow."]}, "run_times": {"this_property": ["r²SCAN single point (6 atoms, 120 k-points, spin-polarised): 17 s on 4 vCPUs (Intel Xeon).", "NumPy and SciPy, dipolar sum over the spin density: 4 s on 4 vCPUs (Intel Xeon).", "r²SCAN single point with force-theorem magnetic anisotropy, continued from the converged state, 2 runs (6 atoms, 120 k-points, spin-polarised): 40 s and 2.2 min (960-point k-mesh for the non-self-consistent bands) on 4 vCPUs (Intel Xeon).", "Together these used 13 vCPU-minutes."]}}